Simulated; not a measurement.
{"material": "amorphous SiO₂/largely crystalline HfO₂ with an oxide layer of Eu, at 3.6×10¹⁴ cations/cm²", "family": "thinner and thicker dipole layers between amorphous silica and largely crystalline hafnia", "design": {"dopant": "Eu", "codopant": null, "share": 50, "cations": 4}, "added_cations_1e14_per_cm2": {"Eu": 3.63}, "method": "Learned potentials made this structure. NEP89 quenched the two films, and PET-MAD relaxed them, and then, with every mass set to 25 u, melted the middle of the stack at 5000 K, held it at 3200 K for 4.5 ps, cooled it to 1400 K in 9 ps and then to 100 K, and relaxed it. r²SCAN in VASP at 420 eV (PAW, Γ point, dipole correction) then relaxed it for up to 12 steps, towards 0.12 eV/Å. Atoms tagged 0 stayed where the potentials put them, and those tagged 2 moved as one body. A threshold shift is the vacuum step of a blank, which is the same stack with a layer of HfO₂, less this stack's. The learned potential is poor for open 4f shells, so it melted Y in place of Eu, and only the DFT relaxation tells the two apart. There Eu is trivalent, with its 4f electrons held in the core, so their levels are left out of the gap. Our DFT code has no PAW file of Eu, Gd or Yb with 4f in the core, so VASP calculated these cells. The undoped ones are our DFT code's. The blank's layer has as many cations as this one. What HSE06 adds to the blank is taken from a blank with eight. No cell was tested for whether bonds still join the silica to the hafnia.", "check_against_measurements": "At this dose the method failed its check. With La, Al and Y, mean shifts from the blank were 0.165 V off, where predicting no shift gives 0.166, though the three came out in the measured order. From the stack with no layer, which wasn't the check's zero, they were 0.05 V off. The measured values were interpolated or scaled from other doses, and the other elements and quantities are unchecked at this one. No measured shift was compared for Eu.", "limits": "There is no silicon channel, gate metal or fixed charge, and the layer was put at the interface by hand. The potentials have no explicit long-range electrostatics. PET-MAD's energies favour large dipoles more than r²SCAN's do, so it probably exaggerates differences between layers. The slab's free faces can set its gap. The melt's height is fixed by an assumed volume for each oxide, which the added thickness mostly repeats.", "note": "This is one small glass. Its step scatters from glass to glass by 0.6 to 1.2 V, depending on the layer, so only the mean of many is a prediction. A state's shares are of its weight inside VASP's PAW spheres, and another division would give other shares.", "zero_of_the_shifts": "The blank only adds HfO₂ to HfO₂, which should shift nothing, yet its vacuum step lies 0.21 ± 0.05 V from that of the stack with no layer, for an unknown cause. So the zero of these shifts is unsure by about that much, and those from the blank were mostly more negative than the measured ones.", "threshold_shift_of_all_cells_V": {"mean": -0.26, "standard_error": 0.078, "cells": 127, "mean_from_the_stack_with_no_layer": -0.049}, "r2SCAN": {"vacuum_step_hafnia_less_silica_eV": -0.367, "slab_gap_eV": 3.975, "highest_filled_state_shares": {"Si": 0.0, "O": 0.94, "Hf": 0.06, "Eu": 0.0}, "lowest_empty_state_shares": {"Si": 0.3, "O": 0.57, "Hf": 0.05, "Eu": 0.08}, "threshold_shift_V": -1.572, "largest_force_left_eV_per_angstrom": 0.202, "dopants": {"Eu": {"effective_coordination_number": 5.29, "oxygen_bond_angstrom": 2.302, "share_of_its_oxygens_on_Si": 0.37, "share_of_its_oxygens_on_Hf": 0.74}}, "Si_O_Si_bridges": 42, "oxygens_on_one_Si": 11, "O_O_bonds": 0}, "structure_from_the_learned_potentials": {"cell_angstrom": [10.5, 10.5, 28.0], "elements": "Si O O Si O O O O O O O O O O Si O O O O Si O Si O Si O O O Si O O Si O Si Si O O O O O Si O O Si Si Si Si Si O O O O O O Si Si O O O Si Si Si Si O O O O O O Si Si O O O O O Hf O O Hf Hf O O O Hf Hf O Hf O Hf O O Hf O O O O O O O O O O Hf Hf O Hf O Hf Hf Hf O O Hf O O O O O O O O Hf O O O O O O Hf O O Hf O Hf Hf O Hf O Hf Hf Hf O O O O Eu O O O O O Eu Eu Eu", "tags": "0110000011001011011111110101001001100110111010111110011011000011000001101222211212122212221112222212212111211111211122111211212112221111222121221111111111", "positions_angstrom": [[5.218, 5.362, 8.052], [0.758, 8.119, 10.026], [6.363, 3.111, 10.16], [4.324, 3.213, 6.163], [1.137, 1.319, 5.979], [6.629, 0.207, 6.181], [0.399, 10.289, 8.133], [4.559, 6.758, 7.493], [2.768, 1.055, 12.092], [0.134, 0.508, 12.058], [2.836, 3.386, 5.521], [2.194, 7.564, 6.709], [9.417, 9.809, 9.976], [7.838, 1.337, 8.298], [1.329, 2.852, 9.372], [10.1, 5.794, 10.25], [4.456, 1.588, 6.292], [7.833, 6.515, 9.344], [6.567, 5.694, 11.419], [7.931, 9.992, 15.147], [5.074, 5.361, 9.615], [4.772, 9.442, 9.426], [4.506, 10.191, 10.792], [6.024, 1.884, 14.084], [0.028, 6.51, 5.56], [8.502, 9.271, 13.794], [10.154, 7.907, 7.714], [0.373, 6.956, 11.085], [5.563, 3.87, 5.287], [4.366, 4.037, 7.585], [9.819, 0.732, 10.688], [4.326, 9.26, 6.34], [7.028, 4.199, 5.989], [8.978, 5.361, 9.133], [10.016, 7.556, 12.431], [3.38, 8.829, 8.705], [7.637, 2.713, 6.197], [5.818, 8.173, 9.783], [5.419, 1.29, 12.682], [1.472, 2.885, 6.257], [4.472, 4.051, 11.87], [7.587, 7.968, 11.688], [6.842, 7.087, 10.543], [0.607, 7.782, 6.39], [1.371, 1.205, 12.92], [0.201, 0.11, 6.512], [8.456, 7.825, 13.046], [6.994, 3.136, 13.932], [1.418, 0.494, 14.402], [4.661, 2.133, 15.026], [4.032, 9.661, 13.379], [1.792, 2.91, 7.849], [9.182, 0.542, 6.2], [5.619, 4.438, 10.87], [7.747, 2.439, 9.607], [9.522, 5.233, 7.61], [8.454, 1.59, 10.809], [0.321, 1.715, 9.773], [10.381, 8.952, 8.946], [7.81, 1.194, 6.697], [5.103, 0.162, 6.733], [3.623, 8.076, 7.279], [1.88, 3.881, 10.354], [8.659, 3.783, 9.386], [5.194, 0.178, 8.341], [0.514, 9.245, 5.676], [6.644, 5.122, 7.284], [0.252, 3.848, 5.784], [9.777, 5.136, 6.023], [4.212, 0.282, 12.267], [1.142, 2.757, 13.16], [8.309, 4.967, 5.301], [4.939, 2.516, 18.028], [5.429, 8.363, 20.888], [5.43, 5.644, 20.704], [1.932, 6.898, 22.286], [1.931, 5.644, 20.704], [2.813, 5.764, 14.313], [8.309, 7.0, 16.274], [5.427, 1.643, 22.277], [7.624, 1.42, 18.202], [3.677, 0.35, 22.642], [3.653, 10.153, 19.047], [7.178, 9.48, 21.174], [0.179, 4.235, 21.192], [1.926, 3.118, 20.895], [0.63, 8.31, 17.042], [7.176, 2.79, 22.712], [8.926, 1.643, 22.28], [8.929, 3.121, 20.899], [6.924, 0.678, 14.794], [3.866, 3.148, 16.56], [9.738, 2.818, 15.813], [7.178, 8.044, 22.708], [1.922, 0.394, 20.691], [8.933, 5.649, 20.71], [8.926, 0.396, 20.691], [1.931, 8.365, 20.888], [2.092, 7.975, 15.431], [0.176, 2.789, 22.713], [5.427, 0.392, 20.69], [10.199, 7.364, 15.505], [3.679, 4.233, 21.184], [1.893, 0.517, 18.619], [0.162, 5.138, 13.84], [3.382, 6.445, 16.158], [3.68, 8.046, 22.707], [1.856, 5.133, 18.616], [5.541, 5.322, 18.48], [0.423, 1.342, 16.038], [0.182, 4.216, 19.015], [3.676, 4.45, 19.105], [5.43, 6.896, 22.287], [8.508, 5.043, 16.462], [1.743, 6.924, 17.811], [2.241, 1.922, 17.061], [7.176, 0.348, 22.647], [3.682, 5.601, 22.659], [5.127, 10.327, 16.979], [2.368, 4.613, 16.75], [4.34, 7.013, 18.185], [3.68, 9.481, 21.17], [7.131, 4.257, 19.059], [4.908, 4.933, 16.548], [7.18, 5.601, 22.664], [1.617, 10.041, 16.854], [8.93, 8.367, 20.896], [0.362, 9.597, 19.022], [8.911, 10.316, 18.387], [5.429, 3.117, 20.893], [0.187, 5.602, 22.667], [1.926, 1.643, 22.279], [6.988, 9.547, 18.954], [5.688, 0.819, 18.598], [5.646, 8.39, 17.512], [9.23, 10.477, 16.107], [0.181, 9.483, 21.172], [0.174, 0.348, 22.648], [8.932, 6.9, 22.292], [1.058, 6.791, 13.978], [7.178, 4.235, 21.189], [10.354, 1.374, 18.074], [3.677, 2.79, 22.708], [0.184, 8.046, 22.706], [6.852, 6.779, 17.725], [2.442, 4.352, 12.482], [1.657, 6.473, 11.918], [7.216, 8.809, 16.012], [9.206, 8.278, 17.678], [4.667, 7.961, 15.809], [8.064, 6.67, 14.125], [8.775, 4.263, 14.438], [3.491, 9.831, 15.373], [8.874, 3.377, 17.984]]}, "structure_after_r2SCAN": {"cell_angstrom": [10.5, 10.5, 28.0], "elements": "Si O O Si O O O O O O O O O O Si O O O O Si O Si O Si O O O Si O O Si O Si Si O O O O O Si O O Si Si Si Si Si O O O O O O Si Si O O O Si Si Si Si O O O O O O Si Si O O O O O Hf O O Hf Hf O O O Hf Hf O Hf O Hf O O Hf O O O O O O O O O O Hf Hf O Hf O Hf Hf Hf O O Hf O O O O O O O O Hf O O O O O O Hf O O Hf O Hf Hf O Hf O Hf Hf Hf O O O O Eu O O O O O Eu Eu Eu", "tags": "0110000011001011011111110101001001100110111010111110011011000011000001101222211212122212221112222212212111211111211122111211212112221111222121221111111111", "positions_angstrom": [[5.218, 5.362, 8.052], [0.794, 8.149, 10.008], [6.377, 3.119, 10.128], [4.324, 3.213, 6.163], [1.137, 1.319, 5.979], [6.629, 0.207, 6.181], [0.399, 10.289, 8.133], [4.559, 6.758, 7.493], [2.749, 1.272, 12.213], [0.187, 0.274, 11.905], [2.836, 3.386, 5.521], [2.194, 7.564, 6.709], [9.33, 9.77, 9.894], [7.838, 1.337, 8.298], [1.29, 2.832, 9.356], [10.117, 5.817, 10.199], [4.456, 1.588, 6.292], [7.797, 6.488, 9.313], [6.547, 5.68, 11.402], [7.991, 9.797, 15.073], [5.057, 5.35, 9.61], [4.742, 9.464, 9.435], [4.305, 10.296, 10.707], [6.1, 1.709, 14.017], [0.028, 6.51, 5.56], [8.605, 9.167, 13.702], [10.154, 7.907, 7.714], [0.472, 6.927, 11.024], [5.563, 3.87, 5.287], [4.366, 4.037, 7.585], [9.79, 0.667, 10.624], [4.326, 9.26, 6.34], [7.028, 4.199, 5.989], [8.972, 5.36, 9.126], [10.123, 7.485, 12.37], [3.38, 8.829, 8.705], [7.637, 2.713, 6.197], [5.792, 8.211, 9.842], [5.46, 1.159, 12.611], [1.472, 2.885, 6.257], [4.47, 3.967, 11.846], [7.674, 7.914, 11.623], [6.828, 7.072, 10.53], [0.607, 7.782, 6.39], [1.236, 1.116, 12.869], [0.201, 0.11, 6.512], [8.562, 7.724, 12.96], [7.102, 2.928, 13.841], [1.395, 0.367, 14.306], [4.73, 1.933, 14.954], [3.878, 9.62, 13.228], [1.792, 2.91, 7.849], [9.182, 0.542, 6.2], [5.603, 4.419, 10.866], [7.757, 2.434, 9.606], [9.522, 5.233, 7.61], [8.456, 1.563, 10.805], [0.29, 1.688, 9.747], [10.381, 8.952, 8.946], [7.81, 1.194, 6.697], [5.103, 0.162, 6.733], [3.623, 8.076, 7.279], [1.813, 3.886, 10.325], [8.687, 3.774, 9.398], [5.194, 0.178, 8.341], [0.514, 9.245, 5.676], [6.644, 5.122, 7.284], [0.252, 3.848, 5.784], [9.777, 5.136, 6.023], [4.128, 0.321, 12.222], [0.674, 2.604, 13.032], [8.309, 4.967, 5.301], [5.098, 2.21, 17.91], [5.528, 8.015, 20.734], [5.529, 5.296, 20.549], [2.031, 6.551, 22.131], [2.03, 5.297, 20.549], [2.94, 5.65, 14.194], [8.438, 6.734, 16.082], [5.526, 1.295, 22.123], [7.734, 1.09, 18.114], [3.776, 0.002, 22.487], [3.737, 9.791, 18.89], [7.277, 9.133, 21.02], [0.278, 3.888, 21.037], [2.026, 2.77, 20.741], [0.736, 8.023, 16.967], [7.275, 2.442, 22.557], [9.025, 1.295, 22.125], [9.028, 2.774, 20.744], [6.959, 0.471, 14.725], [3.962, 2.893, 16.526], [9.834, 2.51, 15.747], [7.277, 7.697, 22.553], [2.022, 0.047, 20.536], [9.032, 5.301, 20.555], [9.025, 0.048, 20.536], [2.03, 8.017, 20.733], [2.225, 7.768, 15.391], [0.276, 2.442, 22.558], [5.526, 0.044, 20.535], [10.325, 7.211, 15.356], [3.778, 3.885, 21.03], [2.005, 0.202, 18.505], [0.407, 5.054, 13.689], [3.501, 6.194, 16.042], [3.78, 7.699, 22.552], [1.963, 4.834, 18.472], [5.647, 5.067, 18.352], [0.488, 1.036, 16.019], [0.318, 3.9, 18.888], [3.777, 4.121, 18.929], [5.529, 6.549, 22.132], [8.751, 4.81, 16.251], [1.852, 6.621, 17.694], [2.369, 1.62, 16.993], [7.275, 0.001, 22.492], [3.781, 5.254, 22.504], [5.292, 10.047, 16.88], [2.458, 4.337, 16.593], [4.468, 6.754, 18.071], [3.779, 9.134, 21.016], [7.2, 3.972, 18.927], [4.987, 4.666, 16.445], [7.279, 5.254, 22.51], [1.652, 9.783, 16.723], [9.029, 8.02, 20.742], [0.478, 9.252, 18.887], [9.007, 9.994, 18.291], [5.528, 2.769, 20.738], [0.286, 5.254, 22.513], [2.025, 1.295, 22.124], [7.093, 9.212, 18.828], [5.822, 0.525, 18.489], [5.785, 8.101, 17.373], [9.27, 10.261, 16.05], [0.28, 9.135, 21.018], [0.273, 0.0, 22.493], [9.031, 6.552, 22.138], [1.222, 6.741, 13.866], [7.278, 3.888, 21.035], [10.467, 1.051, 18.027], [3.776, 2.443, 22.553], [0.283, 7.698, 22.551], [6.952, 6.458, 17.505], [2.367, 4.138, 12.504], [1.778, 6.429, 11.808], [7.315, 8.559, 15.881], [9.296, 7.989, 17.535], [4.772, 7.703, 15.684], [8.175, 6.536, 13.989], [9.09, 3.895, 14.214], [3.603, 9.659, 15.333], [8.97, 3.111, 17.869]]}, "run_times": ["melt and quench of 2 cells with the learned potential PET-MAD, 64 runs (154 atoms): 1,886 to 5,614 s each on 4 vCPUs (AMD EPYC, Intel Xeon).", "r²SCAN relaxation in VASP, 127 runs (154 atoms): 874 to 3,984 s each on 16 vCPUs (AMD EPYC, Intel Xeon).", "HSE06 single point in VASP, 4 runs (154 atoms): 1,485 to 1,872 s each on 16 vCPUs (AMD EPYC, Intel Xeon)."]}